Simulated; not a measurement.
{"formula": "Ba2MgReO6", "space_group": "Fm-3m", "property": "band gap", "method": {"name": "HSE06, without phonons or spin–orbit coupling", "program": "dft", "known_error": "In our one test on a magnet of a 4d or 5d metal HSE06's gap was about 2 eV wider than the measured one, and in 44 magnetic insulators of 3d metals it missed by 0.7 eV on average."}, "notes": ["The least direct gap is taken within one spin.", "HSE06's band edges were sought on its k-mesh, at points where the ground state's bands lie at or near their edges, and where its own levels pointed to a narrower gap. So a place that symmetry doesn't fix is usually taken from those bands, and is only rough.", "HSE06 with spin–orbit coupling isn't set up here for magnets.", "Spin–orbit coupling, which is left out, may change this gap.", "An atomic sphere holds only a third to three quarters of a 4d or 5d ion's spin.", "Coordinates of k are in the reciprocal axes of the conventional cell.", "The remaining notes are on the crystal's structure and ground state.", "Without a U, r²SCAN can turn an insulating oxide or halide with moments into a metal.", "The magnetic orders were compared without spin–orbit coupling, which is strong on Re, and can change which is lowest.", "r²SCAN can give a metal moments that are too large, or that the real one lacks, and can choose the wrong order."], "caution": "Some of these results are doubtful; see the notes after them.", "structure": {"cell": {"a": 8.084}, "sites": [["Ba", "8c", 0.25, 0.25, 0.25], ["Mg", "4a", 0, 0, 0], ["Re", "4b", 0.5, 0.5, 0.5], ["O", "24e", 0.2616, 0, 0]], "relaxed_in": "r²SCAN", "starting_structure": "a measured one from the Crystallography Open Database"}, "values": {"band_gap_eV": 1.16, "gap_type": "indirect", "valence_top_at": "near k = (0.53, 0.53, 0)", "conduction_bottom_at": "Γ", "least_direct_gap_eV": 1.28, "least_direct_gap_at": "near k = (0.47, 0.2, 0.2)", "band_gap_with_spin_orbit_eV": null, "sizes_of_the_largest_moments_within_atomic_spheres_μB": {"Re": 0.45}}, "ground_state": {"method": "r²SCAN", "program": "dft", "energy_above_hull_meV_per_atom": 0, "band_gap_eV": 0.0, "band_gap_with_spin_orbit_eV": 0.0, "magnetic_order": "ferromagnetic"}, "notes_on_the_results": {"notes": ["Both edges belong to the majority spin.", "HSE06's state is the lower of two that were found with the d or f orbitals filled differently, by 26 meV per atom.", "HSE06 can hold up moments and open a false gap in a compound of a 4d or 5d metal that is really a metal, as many ruthenates and molybdates are.", "The structure was relaxed as a metal's, since r²SCAN leaves it no gap.", "The remaining notes are on the crystal's structure and ground state.", "The Re ions lie on a symmetry axis and, by a rough count from the net moment, may have their d level partly filled. Uniform strains that split it led to no clearly lower state, but no run started from a Jahn–Teller distortion that alternates from ion to ion. So r²SCAN could have missed a gap that needs such a distortion, or an order of the orbitals or charges."]}, "run_times": {"this_property": ["HSE06 single point with band energies, 3 runs (10 atoms, 5×5×5 k-mesh, spin-polarised): from 1.7 min (bands at 5 k-points) to 4.5 min (bands at 14 k-points) on 16 vCPUs (AMD EPYC), summing to 8.3 min.", "PBEsol+U single point, 3 runs (10 atoms, 16 k-points, spin-polarised): 3 to 5 s each on 4 vCPUs (AMD EPYC), summing to 12 s.", "PBEsol+U search for the lowest filling of the orbitals (10 atoms, 16 k-points, spin-polarised, light settings): 24 s on 4 vCPUs (AMD EPYC).", "PBEsol+U single point (10 atoms, 16 k-points, spin-polarised): 5 s on 4 vCPUs (AMD EPYC).", "Together these used 2.3 vCPU-hours."]}}